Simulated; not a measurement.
{"formula": "Ti4Sn2C", "space_group": "I4/mmm", "property": "Bader charges", "method": {"name": "r²SCAN, with Bader's analysis of the density", "program": "our DFT code", "known_error": "In our tests on over 100 crystals, our DFT code's and VASP's mean charges of an element differed by 0.01 e in the median, and by about 0.3 e at most, in perchlorates, where our DFT code's match a calculation with all the electrons."}, "notes": ["A Bader charge is not an oxidation state: in a salt it's usually smaller, and in an alloy it also counts how the atoms share the space.", "Our own script averages the atoms' charges, and gives any maximum of the density on a bond between two like atoms of a non-metal or metalloid to those atoms.", "Electrons between the atoms, as in an electride, count as an atom's unless the density has a maximum there.", "The values leave out spin–orbit coupling."], "values": {"mean_charges_e": {"Ti": 1.28, "Sn": -1.45, "C": -2.2}, "mean_basin_volumes_Å3": {"Ti": 11.4, "Sn": 31.5, "C": 12.9}}, "structure": {"cell": {"a": 4.133, "c": 14.242}, "sites": [["Ti", "4c", 0, 0.5, 0], ["Ti", "4e", 0, 0, 0.1501], ["Sn", "4e", 0, 0, 0.3517], ["C", "2a", 0, 0, 0]], "relaxed_in": "r²SCAN", "starting_structure": "a calculated one from the Alexandria database"}, "ground_state": {"method": "r²SCAN", "program": "our DFT code", "energy_above_hull_meV_per_atom": 43, "magnetic_order": "none"}, "run_times": {"this_property": ["Our DFT code, r²SCAN single point with Bader charges (7 atoms, 800 k-points): 20 s on 4 vCPUs (AMD EPYC)."]}}